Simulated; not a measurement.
{"formula": "KRu(SO4)2", "space_group": "C2/m", "property": "effective masses", "method": {"name": "r²SCAN without spin–orbit coupling or phonons, as the bare bands' conductivity masses, averaged over each edge's carriers at 300 K", "program": "The DFT code and BoltzTraP2 26.3.1"}, "notes": ["A carrier's mass is the harmonic mean over directions.", "The distance to the next band is the least at one k-point, among the states within 0.1 eV of the edge.", "The masses are averaged over magnetic domains.", "The moments are held in their order, which a real crystal may have lost at 300 K. Another order, even of nearly the same energy, can halve or double a heavy mass.", "Values are capped at 50 mₑ. A heavier mass is only rough, and the interpolation's noise can make it far too light.", "The remaining notes are on the crystal's structure and ground state.", "r²SCAN can choose the wrong magnetic order, or give one to a crystal that really has none."], "caution": "Some of these results are doubtful; see the notes after them.", "structure": {"cell": {"a": 8.097, "b": 5.183, "c": 7.868, "beta": 94.77}, "sites": [["K", "2a", 0, 0, 0], ["Ru", "2c", 0, 0, 0.5], ["S", "4i", 0.376, 0, 0.6984], ["O", "4i", 0.254, 0, 0.5496], ["O", "4i", 0.3112, 0, 0.864], ["O", "8j", 0.0125, 0.2678, 0.3129]], "relaxed_in": "r²SCAN", "starting_structure": "a calculated one from the Alexandria database"}, "values": {"electron_mass_mₑ": "over 50", "electron_masses_by_direction_mₑ": {"at 4° from a": "over 50", "along b": "over 50", "at 4° from the normal to the ab plane": "over 50"}, "electron_density_of_states_mass_mₑ": 21, "effective_density_of_conduction_states_at_300_K_per_cm3": 2.5e+21, "distance_to_the_next_conduction_band_of_its_spin_eV": 1.22, "hole_mass_mₑ": 9.3, "hole_masses_by_direction_mₑ": {"along a": 5.3, "along b": 7.5, "normal to the ab plane": "over 50"}, "hole_density_of_states_mass_mₑ": 9.1, "effective_density_of_valence_states_at_300_K_per_cm3": 6.8e+20, "distance_to_the_next_valence_band_of_its_spin_eV": 0.29}, "ground_state": {"method": "r²SCAN", "program": "dft", "energy_above_hull_meV_per_atom": 0, "magnetic_order": "antiferromagnetic"}, "notes_on_the_results": {"notes": ["Electrons: 58 mₑ at 4° from a, 81 along b and 180 at 4° from the normal to the ab plane, with a harmonic mean of 85. Their density-of-states mass, with all bands and valleys, is 21.3 mₑ. At the edge's own wavevector, the next band of its spin lies 1.29 eV higher. Among the states within 0.1 eV of the edge, that vertical distance falls to about 1.22 eV.", "Holes: 5.34 mₑ along a, 7.45 along b and 2000 normal to the ab plane, with a harmonic mean of 9.31. Their density-of-states mass, with all bands and valleys, is 9.05 mₑ. At the edge's own wavevector, the next band of its spin lies 0.42 eV lower. Among the states within 0.1 eV of the edge, that vertical distance falls to about 0.29 eV.", "The gap of these bands, 0.78 eV, is well under HSE06's, 2.42, so their edges may be other states than the real ones, or have other shapes.", "The magnetic cell is twice as large as the crystal's primitive cell. That folds the bands, so the next band can be the same one, brought from another wavevector.", "The remaining notes are on the crystal's structure and ground state.", "Without a U, the gap in r²SCAN of a compound with moments on an open d shell can be several times too narrow.", "The ground state leaves out spin–orbit coupling, which is strong on Ru, and can change or remove the moments, and with them the order and any gap."], "on_the_method": {"known_error": "We have no test on magnets or on bands as narrow as its electrons' and holes', whose masses depend strongly on the functional, and whose real carriers often hop as small polarons."}}, "run_times": {"this_property": ["r²SCAN single point with band energies, 5 runs (24 atoms, 128 k-points, spin-polarised): from 28 s (bands at 1 k-point) to 1.8 min (bands at 320 k-points) on 16 vCPUs (Intel Xeon), summing to 5.0 min.", "BoltzTraP2, band interpolation and Boltzmann transport (24 atoms, 8 bands, 226 irreducible k-points): 5 s on 4 vCPUs (AMD EPYC).", "Together these used 80 vCPU-minutes."]}}